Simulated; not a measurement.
{"material": "amorphous SiO₂/largely crystalline HfO₂ with an oxide layer of 75% V and 25% Ta", "family": "dipole layers between amorphous silica and largely crystalline hafnia", "design": {"dopant": "Ta", "codopant": "V", "share": 75}, "added_cations_1e14_per_cm2": {"Ta": 1.81, "V": 5.44}, "method": "Learned potentials made this structure. NEP89 quenched the two films, and PET-MAD relaxed them, and then, with every mass set to 25 u, melted the middle of the stack at 5000 K, held it at 3200 K for 4.5 ps, cooled it to 1400 K in 9 ps and then to 100 K, and relaxed it. r²SCAN at 500 eV (PAW, Γ point, dipole correction) then relaxed it for up to 12 steps, towards 0.12 eV/Å. Atoms tagged 0 stayed where the potentials put them, and those tagged 2 moved as one body. The undoped stacks' and crystalline oxides' values were calculated beforehand in the DFT code, with the same PAW files. A threshold shift is the vacuum step of a blank, which is the same stack with a layer of HfO₂, less this stack's.", "check_against_measurements": "This method missed its check: for six elements, differences between mean shifts were 0.32 V off, where 0.25 was allowed and predicting no change gives 0.44. That supports a large change's direction, and not its size. The other quantities are unchecked. No measured shift was compared for V.", "limits": "There is no silicon channel, gate metal or fixed charge, and the layer was put at the interface by hand. The potentials have no explicit long-range electrostatics. PET-MAD's energies favour large dipoles more than r²SCAN's do, so it probably exaggerates differences between layers. The slab's free faces can set its gap. The melt's height is fixed by an assumed volume for each oxide, which the added thickness mostly repeats.", "note": "This is one small glass. Its step scatters from glass to glass by 0.6 to 1.2 V, depending on the layer, so only the mean of many is a prediction. A state's shares are as the DFT code divides it among the atoms, and another division would give other shares.", "zero_of_the_shifts": "The blank only adds HfO₂ to HfO₂, which should shift nothing, yet its vacuum step lies 0.26 ± 0.05 V from that of the stack with no layer, for an unknown cause. So the zero of these shifts is unsure by about that much, and those from the blank were mostly more negative than the measured ones.", "threshold_shift_of_all_cells_V": {"mean": -0.383, "standard_error": 0.068, "cells": 124, "mean_from_the_stack_with_no_layer": -0.123}, "r2SCAN": {"vacuum_step_hafnia_less_silica_eV": -2.045, "slab_gap_eV": 1.901, "highest_filled_state_shares": {"O": 0.95, "Si": 0.0, "Hf": 0.03, "V": 0.02, "Ta": 0.0}, "lowest_empty_state_shares": {"O": 0.27, "Si": 0.01, "Hf": 0.01, "V": 0.71, "Ta": 0.0}, "threshold_shift_V": -0.341, "largest_force_left_eV_per_angstrom": 0.097, "dopants": {"Ta": {"effective_coordination_number": 4.49, "oxygen_bond_angstrom": 1.904, "share_of_its_oxygens_on_Si": 0.38, "share_of_its_oxygens_on_Hf": 0.38}, "V": {"effective_coordination_number": 3.83, "oxygen_bond_angstrom": 1.708, "share_of_its_oxygens_on_Si": 0.27, "share_of_its_oxygens_on_Hf": 0.59}}, "Si_O_Si_bridges": 41, "oxygens_on_one_Si": 14, "O_O_bonds": 0}, "structure_from_the_learned_potentials": {"cell_angstrom": [10.5, 10.5, 30.0], "elements": "O Si Si Si O O O Si O O O Si Si O Si O Si Si Si O Si O O Si O O O Si Si O O O O O Si O O Si O O Si O O O O Si O O Si O O O O Si O Si O O O Si Si O O Si O O O O O O O O Hf O O Hf O O O O Hf O O Hf Hf O Hf O O O Hf O Hf O O O O O Hf O Hf O O O Hf O O Hf O O Hf Hf O O Hf O O O O Hf Hf O O O O Hf O Hf O O Hf O O O Hf O O O Hf O Hf O O Hf O O V O O O O O Ta O Ta V O V O V V V O O O O O O O O O O", "tags": "1110001111100100011011100101100111000101100000110010101100000111001000012121221112122112221111122121211122121111212222112211112222121122222211211111111111111111111111111111", "positions_angstrom": [[4.268, 6.254, 11.01], [5.35, 5.085, 10.701], [6.485, 7.224, 9.226], [1.159, 3.825, 6.005], [6.919, 7.622, 6.021], [6.469, 1.469, 6.242], [10.364, 4.325, 10.049], [10.147, 4.781, 11.613], [7.487, 3.14, 13.778], [7.096, 1.678, 10.769], [4.133, 0.847, 10.596], [8.874, 3.632, 6.331], [10.361, 4.846, 8.506], [0.12, 6.318, 11.89], [3.841, 4.795, 5.809], [1.033, 4.197, 7.592], [7.846, 0.888, 6.92], [8.179, 0.666, 10.069], [3.261, 10.04, 10.208], [4.77, 3.497, 5.41], [8.501, 9.684, 12.581], [9.795, 0.938, 10.035], [8.079, 9.839, 11.01], [8.081, 8.376, 6.905], [1.217, 0.791, 8.242], [10.085, 9.273, 12.643], [1.856, 8.238, 7.423], [5.065, 0.036, 14.189], [0.471, 0.007, 9.423], [8.982, 2.022, 6.624], [10.392, 9.069, 8.875], [5.642, 10.282, 12.668], [5.849, 8.187, 10.365], [5.153, 7.623, 13.031], [2.26, 1.358, 7.139], [3.602, 4.779, 7.408], [3.718, 9.927, 8.633], [7.564, 1.655, 14.342], [2.317, 4.683, 5.217], [8.582, 4.622, 11.925], [1.062, 4.07, 14.174], [7.567, 8.204, 8.464], [1.594, 2.268, 5.991], [10.159, 4.002, 5.379], [4.715, 6.122, 5.488], [6.066, 3.047, 6.293], [6.68, 5.785, 9.991], [3.536, 8.791, 11.183], [0.318, 7.854, 7.898], [0.245, 6.421, 8.672], [1.674, 10.26, 10.472], [8.157, 9.908, 6.364], [0.094, 3.672, 15.407], [4.162, 3.597, 8.351], [0.447, 3.824, 12.68], [4.723, 7.738, 11.495], [7.372, 3.883, 5.769], [3.384, 2.216, 7.952], [7.768, 0.681, 8.505], [3.17, 9.232, 7.256], [5.41, 7.195, 6.497], [4.415, 3.993, 9.897], [7.686, 8.544, 13.33], [7.33, 4.514, 12.932], [5.585, 6.609, 8.012], [2.811, 0.039, 6.363], [1.704, 5.535, 14.218], [9.612, 7.793, 6.778], [8.996, 4.578, 7.653], [4.389, 8.449, 6.565], [5.712, 3.369, 7.865], [2.036, 8.691, 16.546], [4.142, 10.489, 24.355], [4.878, 9.4, 15.309], [5.614, 10.49, 22.97], [2.833, 10.339, 20.512], [2.849, 8.747, 24.727], [8.134, 6.988, 22.775], [9.129, 1.73, 20.941], [4.297, 8.969, 20.95], [10.429, 4.192, 17.452], [8.137, 3.489, 22.776], [0.294, 7.779, 18.522], [4.142, 3.49, 24.357], [6.726, 5.242, 23.261], [5.593, 7.04, 19.862], [2.394, 3.598, 20.484], [5.609, 6.991, 22.967], [0.043, 1.739, 24.778], [0.042, 8.741, 24.78], [8.658, 10.318, 20.657], [1.642, 5.486, 21.168], [8.48, 3.548, 20.503], [7.699, 7.708, 18.686], [9.415, 5.671, 20.432], [2.888, 10.491, 22.769], [5.29, 8.738, 24.783], [2.024, 10.04, 18.612], [9.394, 3.489, 24.358], [6.998, 8.794, 21.203], [1.475, 5.244, 23.256], [1.275, 3.891, 18.939], [2.168, 8.012, 13.776], [6.604, 2.721, 20.421], [1.479, 1.742, 23.254], [0.358, 6.993, 22.965], [3.527, 0.572, 13.814], [6.729, 1.74, 23.263], [1.15, 5.788, 16.914], [10.067, 9.968, 16.573], [3.624, 9.77, 17.139], [7.755, 6.928, 20.607], [5.614, 3.491, 22.97], [6.958, 5.121, 21.12], [1.478, 8.742, 23.253], [0.363, 10.492, 22.964], [0.04, 5.241, 24.78], [5.287, 5.241, 24.783], [9.449, 8.301, 20.862], [3.78, 6.945, 20.844], [9.392, 6.99, 24.357], [8.14, 10.484, 22.777], [0.196, 1.93, 17.308], [1.722, 8.618, 21.07], [5.534, 4.629, 18.521], [5.8, 9.204, 19.501], [2.886, 3.492, 22.773], [9.397, 10.488, 24.356], [8.1, 5.242, 24.731], [8.103, 1.742, 24.732], [6.508, 7.468, 14.478], [2.846, 5.246, 24.726], [4.199, 4.9, 20.922], [8.927, 3.614, 18.636], [6.727, 8.74, 23.26], [2.882, 7.0, 22.771], [0.361, 3.492, 22.965], [2.85, 1.743, 24.726], [4.139, 6.992, 24.355], [5.29, 1.74, 24.783], [0.411, 7.034, 20.412], [1.926, 1.661, 21.058], [8.1, 8.74, 24.733], [4.701, 6.426, 17.84], [5.062, 2.322, 12.52], [10.094, 10.199, 19.164], [10.099, 1.108, 16.05], [8.299, 0.642, 13.31], [9.032, 5.769, 17.087], [3.069, 6.75, 19.053], [6.334, 6.387, 16.496], [4.307, 0.06, 19.008], [1.905, 6.881, 15.664], [4.051, 2.759, 19.671], [0.482, 7.687, 13.209], [7.884, 6.979, 17.093], [8.015, 8.13, 15.9], [0.478, 9.382, 18.038], [3.125, 1.141, 16.338], [5.543, 1.184, 11.567], [2.46, 1.435, 14.821], [5.332, 3.833, 19.995], [7.253, 5.761, 13.939], [7.246, 0.04, 19.367], [10.434, 7.338, 14.888], [3.693, 6.465, 16.129], [8.489, 1.64, 15.697], [0.823, 0.896, 14.729], [5.016, 8.452, 17.745], [5.975, 4.494, 12.05], [6.096, 1.135, 14.811], [2.407, 3.068, 14.324]]}, "structure_after_r2SCAN": {"cell_angstrom": [10.5, 10.5, 30.0], "elements": "O Si Si Si O O O Si O O O Si Si O Si O Si Si Si O Si O O Si O O O Si Si O O O O O Si O O Si O O Si O O O O Si O O Si O O O O Si O Si O O O Si Si O O Si O O O O O O O O Hf O O Hf O O O O Hf O O Hf Hf O Hf O O O Hf O Hf O O O O O Hf O Hf O O O Hf O O Hf O O Hf Hf O O Hf O O O O Hf Hf O O O O Hf O Hf O O Hf O O O Hf O O O Hf O Hf O O Hf O O V O O O O O Ta O Ta V O V O V V V O O O O O O O O O O", "tags": "1110001111100100011011100101100111000101100000110010101100000111001000012121221112122112221111122121211122121111212222112211112222121122222211211111111111111111111111111111", "positions_angstrom": [[4.302, 6.232, 11.01], [5.387, 5.07, 10.684], [6.497, 7.215, 9.212], [1.159, 3.825, 6.005], [6.919, 7.622, 6.021], [6.469, 1.469, 6.242], [10.386, 4.28, 10.02], [10.216, 4.744, 11.572], [7.557, 3.139, 13.756], [7.138, 1.7, 10.771], [4.144, 0.847, 10.598], [8.874, 3.632, 6.331], [10.361, 4.846, 8.506], [0.196, 6.279, 11.821], [3.841, 4.795, 5.809], [1.033, 4.197, 7.592], [7.846, 0.888, 6.92], [8.202, 0.677, 10.055], [3.274, 10.038, 10.202], [4.77, 3.497, 5.41], [8.558, 9.684, 12.538], [9.815, 0.946, 10.037], [8.103, 9.841, 10.98], [8.081, 8.376, 6.905], [1.217, 0.791, 8.242], [10.131, 9.244, 12.578], [1.856, 8.238, 7.423], [5.194, 0.01, 14.122], [0.482, 0.003, 9.42], [8.982, 2.022, 6.624], [10.392, 9.069, 8.875], [5.752, 10.293, 12.592], [5.87, 8.174, 10.355], [5.194, 7.622, 13.002], [2.26, 1.358, 7.139], [3.602, 4.779, 7.408], [3.718, 9.927, 8.633], [7.668, 1.651, 14.304], [2.317, 4.683, 5.217], [8.66, 4.615, 11.924], [1.214, 4.02, 14.056], [7.567, 8.204, 8.464], [1.594, 2.268, 5.991], [10.159, 4.002, 5.379], [4.715, 6.122, 5.488], [6.066, 3.047, 6.293], [6.708, 5.776, 9.971], [3.557, 8.776, 11.162], [0.318, 7.854, 7.898], [0.245, 6.421, 8.672], [1.688, 10.25, 10.467], [8.157, 9.908, 6.364], [0.243, 3.636, 15.284], [4.162, 3.597, 8.351], [0.56, 3.779, 12.588], [4.746, 7.726, 11.472], [7.372, 3.883, 5.769], [3.384, 2.216, 7.952], [7.768, 0.681, 8.505], [3.17, 9.232, 7.256], [5.41, 7.195, 6.497], [4.434, 3.983, 9.898], [7.717, 8.573, 13.302], [7.389, 4.506, 12.9], [5.585, 6.609, 8.012], [2.811, 0.039, 6.363], [1.852, 5.489, 14.101], [9.612, 7.793, 6.778], [8.996, 4.578, 7.653], [4.389, 8.449, 6.565], [5.712, 3.369, 7.865], [2.159, 8.633, 16.44], [4.244, 10.388, 24.211], [5.034, 9.357, 15.234], [5.717, 10.389, 22.826], [2.943, 10.245, 20.39], [2.952, 8.645, 24.583], [8.237, 6.887, 22.631], [9.252, 1.635, 20.796], [4.406, 8.869, 20.829], [10.56, 4.128, 17.302], [8.24, 3.388, 22.633], [0.39, 7.703, 18.375], [4.244, 3.388, 24.213], [6.829, 5.141, 23.117], [5.714, 6.95, 19.727], [2.52, 3.502, 20.335], [5.712, 6.889, 22.824], [0.145, 1.638, 24.634], [0.145, 8.64, 24.636], [8.777, 10.224, 20.514], [1.754, 5.382, 21.03], [8.605, 3.451, 20.348], [7.823, 7.651, 18.561], [9.528, 5.572, 20.289], [2.991, 10.389, 22.625], [5.392, 8.637, 24.639], [2.136, 9.956, 18.498], [9.496, 3.388, 24.214], [7.11, 8.694, 21.066], [1.578, 5.143, 23.112], [1.414, 3.822, 18.79], [2.258, 7.986, 13.68], [6.719, 2.64, 20.264], [1.582, 1.64, 23.11], [0.46, 6.892, 22.821], [3.637, 0.483, 13.744], [6.832, 1.638, 23.119], [1.281, 5.736, 16.787], [10.2, 9.894, 16.424], [3.736, 9.726, 17.042], [7.867, 6.83, 20.466], [5.716, 3.389, 22.826], [7.058, 5.022, 20.974], [1.581, 8.641, 23.109], [0.466, 10.39, 22.82], [0.143, 5.14, 24.636], [5.39, 5.14, 24.639], [9.564, 8.193, 20.716], [3.909, 6.848, 20.721], [9.494, 6.889, 24.213], [8.242, 10.382, 22.633], [0.386, 1.854, 17.156], [1.822, 8.524, 20.933], [5.677, 4.561, 18.375], [5.911, 9.125, 19.383], [2.989, 3.391, 22.629], [9.499, 10.386, 24.212], [8.203, 5.141, 24.587], [8.205, 1.641, 24.588], [6.555, 7.474, 14.429], [2.949, 5.145, 24.583], [4.323, 4.795, 20.786], [9.068, 3.513, 18.49], [6.83, 8.639, 23.116], [2.985, 6.898, 22.627], [0.464, 3.391, 22.821], [2.953, 1.642, 24.582], [4.241, 6.891, 24.212], [5.393, 1.638, 24.639], [0.531, 6.937, 20.263], [2.043, 1.568, 20.918], [8.203, 8.638, 24.589], [4.804, 6.352, 17.708], [5.102, 2.319, 12.526], [10.19, 10.112, 19.012], [10.224, 1.04, 15.925], [8.415, 0.643, 13.278], [9.173, 5.707, 16.97], [3.186, 6.68, 18.937], [6.458, 6.366, 16.415], [4.421, -0.004, 18.906], [2.029, 6.832, 15.535], [4.166, 2.683, 19.5], [0.563, 7.666, 13.113], [8.029, 6.927, 16.977], [8.157, 8.095, 15.808], [0.602, 9.303, 17.896], [3.235, 1.099, 16.245], [5.571, 1.209, 11.529], [2.578, 1.391, 14.721], [5.459, 3.75, 19.834], [7.298, 5.77, 13.886], [7.348, -0.028, 19.263], [10.537, 7.266, 14.789], [3.823, 6.411, 15.994], [8.618, 1.644, 15.645], [0.938, 0.876, 14.589], [5.1, 8.378, 17.638], [6.042, 4.463, 12.013], [6.204, 1.111, 14.766], [2.558, 3.022, 14.22]]}, "run_times": ["melt and quench of 2 cells with the learned potential PET-MAD, 64 runs (172 atoms): 4,335 to 5,712 s each on 4 vCPUs (AMD EPYC).", "r²SCAN relaxation, 128 runs (172 atoms): 114 to 1,247 s each on 16 vCPUs (AMD EPYC, Intel Xeon).", "HSE06 single point, 4 runs (172 atoms): 740 to 2,369 s each on 16 vCPUs (AMD EPYC, Intel Xeon)."]}